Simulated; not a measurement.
{"formula": "YF3", "space_group": "P6_3/m", "property": "point defect", "of": {"defect": "Mg on Y's site"}, "method": {"name": "r²SCAN supercell at one k-point, searched from several starting structures in PBEsol, corrected for its size, and set against HSE06's band edges", "program": "VASP 6.6.1, with our DFT code for the band edges and the permittivity, and pydefect 0.10.1 for the correction", "known_error": "Twenty-four acceptors' levels were 0.26 eV from measured ones on average, and mostly too deep, and localised holes were up to 0.8 eV too deep; formation energies were 0.5 eV off for Schottky and Frenkel pairs, nearly all in halides, and a like calculation of neutral oxygen vacancies was 0.8 eV off."}, "notes": ["Charges from +3 to −1 were calculated, in a supercell of 72 atoms whose images lie 10.2 Å apart. There, at one mean-value k-point, away from Γ, VASP relaxed 17 defect structures with PBEsol, and then, with r²SCAN, the best at each charge that the defect held. A relaxation stops, often at its first step in the second functional, once it is predicted to gain under 4 meV more in the first or 8 meV in the second, and that gain is counted. One that runs out of steps may have up to 50 meV left. The size correction (after Kumagai and Oba) uses a static permittivity of 6.4 to 9.0 by axis.", "The remaining notes are on the crystal's structure and ground state.", "The gap of a halide in r²SCAN is typically 25 to 35% too narrow, by our tests."], "caution": "Some of these results are doubtful; see the notes after them.", "values": {"host_band_gap_eV": 10.43, "stable_charges": null, "transition_levels": [{"charges": "+2/+1", "above_valence_band_eV": null, "below_conduction_band_eV": null}, {"charges": "+1/0", "above_valence_band_eV": null, "below_conduction_band_eV": null}, {"charges": "0/-1", "above_valence_band_eV": 2.91, "below_conduction_band_eV": 7.52, "kind": "hole localised at the defect"}], "formation_energy_with_fermi_level_at_valence_band_top_eV": {"+2": 1.13, "+1": null, "0": 1.68, "-1": 4.59}, "formation_energy_with_fermi_level_in_mid_gap_eV": -0.62, "growth_for_these_energies": {"favours_the_defect": "most", "chemical_potentials_from_elements_at_0_K_eV": {"Mg": -9.33, "Y": -14.6}, "in_equilibrium_with": ["F₂ gas at 1000 K and 1 bar", "solid MgF₂ from the Materials Project"]}, "unpaired_electrons": {"+2": 1, "+1": 0, "0": 1, "-1": 0}, "capture_of_a_carrier": {"charge_before": 0, "captures": "electron", "zero_phonon_line_eV": 7.52, "relaxation_energy_eV": 2.99, "mean_phonon_energy_meV": 51, "huang_rhys_factor": 58.0, "classical_barrier_to_nonradiative_capture_eV": 1.72, "emission_peak_if_radiative_eV": 4.53, "emission_width_at_300_K_eV": 1.06}}, "structure": {"cell": {"a": 5.872, "c": 3.576}, "sites": [["Y", "2c", "1/3", "2/3", 0.25], ["F", "6h", 0.4053, 0.0855, 0.25]], "relaxed_in": "r²SCAN", "starting_structure": "a calculated one from the Open Quantum Materials Database"}, "ground_state": {"method": "r²SCAN", "program": "our DFT code", "energy_above_hull_meV_per_atom": 18, "magnetic_order": "none"}, "notes_on_the_results": {"notes": ["Aligned by the mean electrostatic potential, HSE06's valence-band top lies 1.07 eV below r²SCAN's, and its conduction-band bottom 0.45 eV above r²SCAN's, whose gap is 8.91 eV with the supercell's settings. Unless it is said below, a deep level stays put while those edges move, so its depth changes by that edge's shift.", "The charges' crossing (+2/−1) lies 1.15 eV above the valence-band top. At the level (0/−1) the hole is localised on a pair of F that were 2.53 Å apart. Its energy is taken from the orbital that it empties, in the distorted cell with that orbital filled, since r²SCAN would spread it out, and moves with the valence-band top from r²SCAN to HSE06.", "At a charge of −1, it has 9 F at 2.17 to 2.37 Å, where Y had 9 F at 2.28 to 2.33 Å. At a charge of +2, with one unpaired electron and 92% of the atoms' spin on two F, it has 7 F at 1.94 to 2.27 Å, where Y had 9 F at 2.28 to 2.33 Å (of which 2 F are now 3.07 to 3.10 Å away), and lies 0.5 Å off the site, and one F atom has moved 1.7 Å off its site, and two F have formed a bond of 1.54 Å. At a charge of 0 the defect has the localised hole. It is shared by two F, which close from 2.53 to 1.96 Å and hold 55% and 43% of its orbital.", "At a charge of 0 the defect can capture an electron from the conduction-band bottom, which frees 7.52 eV. The atoms then move, by 4.6 amu^½ Å in mass-weighted distance, and give 2.99 eV to phonons, so the emission peaks at 4.53 eV. Of that relaxation, 0.59 eV is the correction for the cell's size, mostly for the ions' polarisation beyond it. The motion and its forces are only those within the cell. By the forces that set off that motion, the phonons' mean energy is 51 meV, and so the Huang–Rhys factor is 58. That makes the band 0.92 eV wide at half its height in the cold, and 1.06 eV at 300 K. The two states' parabolas cross 1.7 eV up, which is the classical barrier to capture without light. Any error in HSE06's gap passes into these energies. Stiff modes rule the phonons' mean energy, so the Huang–Rhys factor is a lower bound. The electron is taken from its band's edge, though by this method it first traps itself in this crystal, by 0.99 eV, which would lower the zero-phonon line by as much. In our tests in GaN, this method's emission peaks were 0.15 to 0.9 eV too low.", "The closed shell at a charge of +1 came out unstable beside a stable open one, from whose structure it wasn't started. So a lower form or spin of it may have been missed, and its energy and levels aren't settled. By this method a hole also traps itself in the perfect crystal, by 1.77 eV, so no more than the rest of its depth binds it to the defect.", "These numbers aren't settled, and are only for information. The charges that came out stable are +2, 0 and −1. With the Fermi level at the valence-band top, the formation energy came out at 1.94 eV at a charge of +1. Counted from the valence-band top, the runs put the level (+2/0) at 0.27 eV.", "F₂ is taken as no richer than at 1000 K and 1 bar, and all else is at 0 K. With the Fermi level less than 5.84 eV below the conduction-band bottom its energy is below zero, so it would form until it had pushed the Fermi level back.", "Its structure at a charge of +1 isn't described here, and may differ by bonds that are broken or made. Only the nearest neighbours are listed, so longer bonds may be left out. HSE06 often makes so wide a gap too narrow, by a few tenths of an eV or, in the widest, by over 2 eV, so levels may lie further from one edge or both than is given, and one just inside the true gap may be missed. The edges' error also passes into the formation energies of charged states, and of those with a shallow or localised carrier.", "The remaining notes are on the crystal's structure and ground state.", "The crystal lies 18 meV per atom above another structure of this formula, a measured one (COD 4124705) in space group Pnma."]}, "run_times": {"this_property": ["Our DFT code, r²SCAN single point (8 atoms, 112 k-points): 5 s on 4 vCPUs (AMD EPYC).", "Our DFT code, HSE06 single point with band energies (8 atoms, 96 k-points, bands at 1 k-point): 14 s on 16 vCPUs (AMD EPYC).", "Our DFT code, r²SCAN single point with band energies (8 atoms, 200 k-points, bands at 4 k-points): 6 s on 4 vCPUs (AMD EPYC).", "Our DFT code, r²SCAN DFPT Γ-point phonons, permittivity and Born charges with their ground state (8 atoms, 112 k-points, further k-points of its own for the field's response): 13 s on 16 vCPUs (AMD EPYC).", "pydefect, finite-size charge corrections, 25 runs: 2 to 4 s each on 4 vCPUs, summing to 65 s.", "Its runs, timed or not, include those on the perfect crystal, and any on an element, but not those behind its hull of competing phases."]}}